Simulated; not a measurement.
{"formula": "K2CuAuBr6", "space_group": "I4/mmm", "property": "orbital make-up of the electronic states", "method": {"name": "r²SCAN+rVV10, with Löwdin's projections of the states", "program": "our DFT code", "known_error": "In our tests on 61 crystals, our DFT code and VASP agreed within 0.05 eV on a centre and 1 point on a share nine times in ten, but another choice of orbitals often changes a share by 10 to 60% of itself, and typically moves a centre by 0.1 eV, or by 0.3 for an early metal's d and 0.7 for a metal's p."}, "notes": ["Our DFT code projects the states on free atoms' orbitals, made orthogonal by Löwdin's method, and our own script averages over energy, so counts and shares are approximate.", "A shell's centre is the mean energy of the middle 80% of its filled states, over all its element's atoms, and its marks are the means around their 10% and 90% points. Its count includes its share of the bonds, so a formally empty shell has one too.", "Energies are from the valence-band top, and states are counted down to −12 eV, or −17 for K 3p and Br 4p. A shell may have gaps between its marks, so its centre is a mean and needn't be a level. Weight in a distant band can pull a mark far out, and the centre too.", "The shares of the highest filled and the lowest empty state are means over any states that are degenerate with them. Those within 0.3 eV can differ, since a flatter band nearby can outweigh that state.", "The rest of the states lies in shells that aren't named, such as most elements' outer s, or in no orbital, as between the atoms. Most metals' empty p shells aren't projected on, so their neighbours' counts and shares take in part of that weight.", "These states are calculated without spin–orbit coupling, which would split Au 5d and Br 4p.", "The remaining notes are on the crystal's structure and ground state.", "r²SCAN binds monovalent Cu in halides too weakly against divalent Cu and the metal, by 0.3 to 0.5 eV for each Cu atom in our tests against measurement. So it makes the real CuCl, CuBr and CuI unstable, and halides with less Cu too stable.", "r²SCAN+rVV10 puts Cu's and Ag's filled d levels too high, so such a compound's gap is typically 1 to 2 eV too narrow, and can close."], "values": {"filled_shells": {"K 3p": {"electrons_per_atom": 6.0, "centre_eV": -13.5, "lower_mark_eV": -13.5, "upper_mark_eV": -13.5}, "Cu 3d": {"electrons_per_atom": 9.6, "centre_eV": -1.98, "lower_mark_eV": -3.6, "upper_mark_eV": -1.0}, "Au 5d": {"electrons_per_atom": 9.3, "centre_eV": -4.19, "lower_mark_eV": -5.9, "upper_mark_eV": -1.8}, "Br 4p": {"electrons_per_atom": 5.5, "centre_eV": -2.6, "lower_mark_eV": -5.0, "upper_mark_eV": -1.2}}, "shares_within_0.3_eV_of_the_valence_band_top_percent": {"Br 4p": 44, "Cu 3d": 36, "Au 5d": 6, "the rest": 14}, "shares_within_0.3_eV_of_the_conduction_band_bottom_percent": {"Br 4p": 63, "Au 5d": 24, "Cu 3d": 8, "the rest": 5}, "shares_of_the_highest_filled_state_percent": {"Br 4p": 46, "Cu 3d": 38, "Au 5d": 5, "the rest": 12}, "shares_of_the_lowest_empty_state_percent": {"Br 4p": 66, "Au 5d": 28, "the rest": 5}}, "structure": {"cell": {"a": 7.371, "c": 10.888}, "sites": [["K", "4d", 0, 0.5, 0.25], ["Cu", "2a", 0, 0, 0], ["Au", "2b", 0, 0, 0.5], ["Br", "4e", 0, 0, 0.2135], ["Br", "8h", 0.2604, 0.2604, 0]], "relaxed_in": "r²SCAN+rVV10", "starting_structure": "a calculated one from the Open Quantum Materials Database"}, "ground_state": {"method": "r²SCAN+rVV10", "program": "our DFT code", "energy_above_hull_meV_per_atom": 22, "magnetic_order": "none"}, "notes_on_the_results": {"notes": ["The highest energy at which K 3p holds most of the states is −13.42 eV, and the next band begins 6.80 eV above that."]}, "run_times": {"this_property": ["Our DFT code, r²SCAN+rVV10 single point with density of states (10 atoms, 6×6×6 k-mesh, 10×10×10 k-mesh for the density of states): 16 s on 16 vCPUs (Intel Xeon)."]}}